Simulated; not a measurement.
{"formula": "La2CuNiO6", "space_group": "R-3", "property": "relaxed structure and formation energy", "method": {"name": "r²SCAN+U (U = 3 eV on Cu and 2.4 eV on Ni)", "program": "dft", "known_error": "On oxides, oxysalts and halides of mono- and divalent Cu in our tests, each left out of the fit of its elements' energies, it missed measured formation enthalpies by 0.02 eV per atom on average. Its competing phases and elements may have used any of our builds. Put on one zero, their energies agreed within 0.13 meV per atom in nine of ten, but about one magnetic run in fifty ended in another state."}, "notes": ["A learned potential took the relaxation's first steps, and DFT finished it. No distortion of lower symmetry was looked for, except any that an order of spins or orbitals brings, so the crystal may be unstable against one.", "The hull is built from a list of measured and predicted phases of these elements, in the same method. Most of those were relaxed by a learned potential and then loosely by DFT, which in a few left the potential's cell as it was.", "The energies of the metals with a U, and of O₂, F₂ and Cl₂, each have a shift that is fitted to measured formation enthalpies.", "The states at the Fermi level are averaged over about 0.1 eV.", "The formation energy is relative to double hcp La, Cu's fitted energy, Ni's fitted energy and O₂'s fitted energy.", "Our list of phases has no other structure of this formula, so none was compared.", "r²SCAN+U can choose the wrong magnetic order, or give one to a crystal that really has none."], "caution": "Some of these results are doubtful; see the notes after them.", "structure": {"cell": {"a": 5.492, "c": 13.134}, "sites": [["La", "6c", 0, 0, 0.2504], ["Cu", "3a", 0, 0, 0], ["Ni", "3b", 0, 0, 0.5], ["O", "18f", -0.0078, 0.4422, 0.7511]], "relaxed_in": "r²SCAN+U (U = 3 eV on Cu and 2.4 eV on Ni)", "before_relaxation": {"source": "a calculated one from the Alexandria database", "space_group": "R-3", "cell": {"a": 5.585, "c": 13.161}, "sites": [["La", "6c", 0, 0, 0.2494], ["Cu", "3a", 0, 0, 0], ["Ni", "3b", 0, 0, 0.5], ["O", "18f", 0.0052, 0.4366, 0.7501]]}}, "values": {"formation_energy_eV_per_atom": -2.358, "energy_above_hull_meV_per_atom": 23, "band_gap_eV": 0.0, "states_at_fermi_level_per_eV_per_atom": 0.14, "unenhanced_sommerfeld_coefficient_mJ_per_K2_per_mol_of_atoms": 0.32, "density_g_per_cm3": 7.2, "volume_Å3_per_atom": 11.44, "magnetic_order": "ferrimagnetic", "kind_of_order_is_decided_in_this_method": true, "net_moment_μB_per_formula_unit": 1.0, "dimensions_of_bonding": 3, "is_polar": false, "nearest_neighbours_Å": {"Ni–O": 1.91, "Cu–O": 1.99, "La–O": 2.45}, "neighbours": {"La": "12 O at 2.45 to 3.04 Å [distorted LaO₁₂ cuboctahedron]", "Cu": "6 O at 1.99 Å [CuO₆ octahedron]", "Ni": "6 O at 1.91 Å [NiO₆ octahedron]", "O": "1 Ni at 1.91 Å, 1 Cu at 1.99 Å (Ni–O–Cu 163°) and 4 La at 2.45 to 3.04 Å"}, "shortest_distances_of_other_pairs_Å": {"La–Ni": 3.28, "La–Cu": 3.29, "La–La": 3.85, "Cu–Ni": 3.85}, "lowest_mixture_of_other_formulas": [{"formula": "LaNiO3", "space_group": "R-3c", "share_of_atoms": 0.5, "formation_energy_eV_per_atom": -2.478, "structure_is_from": "the Materials Project"}, {"formula": "LaCu2O4", "space_group": "C2/c", "share_of_atoms": 0.35, "formation_energy_eV_per_atom": -1.874, "structure_is_from": "the Materials Project"}, {"formula": "La2O2(O2)", "space_group": "C2/m", "share_of_atoms": 0.15, "formation_energy_eV_per_atom": -3.24, "structure_is_by_analogy": true}], "energy_above_that_mixture_meV_per_atom": 23}, "notes_on_the_results": {"notes": ["Through its 12 O, La shares faces with 6 La, 4 Cu and 4 Ni, and corners with 12 La. Through its 6 O, Cu shares faces with 8 La, and corners with 6 Ni. Through its 6 O, Ni shares faces with 8 La, and corners with 6 Cu.", "The relaxed crystal is itself among the listed phases, one from Alexandria.", "Occupations of the d shells' natural orbitals, out of 1 for each spin, with U = 3 eV on Cu and 2.4 eV on Ni: Cu, majority 1.00 × 3, 0.98 × 2 and minority 1.00 × 3, 0.63, 0.62; Ni, majority 1.00, 0.99 × 2, 0.74 × 2 and minority 1.00 × 3, 0.36 × 2.", "The electrons with a U may settle in several states, and this is the lowest that a search found in this cell.", "Its electrons could fill whole bands, but these overlap the next by at least 1.45 eV.", "The crystal comes out as a metal with its U, which suits insulators: a U favours moments, and an order of charges or orbitals that would open a gap can be missed."]}, "run_times": {"relaxation_and_ground_state": ["The learned potential PET-OMat, first guess at the structure, which DFT may not use (10 atoms): 20 s on 4 vCPUs (AMD EPYC).", "r²SCAN+U single point, 25 runs (10 atoms): from 11 s to 58 s (both of those: 80 k-points, spin-polarised) on 4 vCPUs (AMD EPYC), summing to 9.9 min.", "r²SCAN+U single point, 10 runs (spin-polarised, light settings): from 14 s (10 atoms, 6×6×6 k-mesh) to 29 s (20 atoms, 108 k-points) on 16 vCPUs (AMD EPYC), summing to 3.7 min.", "r²SCAN+U search for the lowest filling of the orbitals, 4 runs (10 atoms, 3×3×3 k-mesh, spin-polarised, light settings): 14 s to 1.7 min each on 4 vCPUs (AMD EPYC), summing to 2.8 min.", "r²SCAN+U relaxation, 11 runs (spin-polarised): from 60 s (10 atoms, 7×7×7 k-mesh, 6 steps) to 6.0 min (10 atoms, 9×9×9 k-mesh, 12 steps) on 16 vCPUs (AMD EPYC), summing to 22 min.", "r²SCAN+U single point, 2 runs (20 atoms, 108 k-points, spin-polarised, light settings): 1.9 to 2.9 min each on 16 vCPUs (AMD EPYC).", "r²SCAN+U single point with band energies, 2 runs (10 atoms, 810 k-points, spin-polarised): 46 s (bands at 42 k-points) and 63 s (bands at 868 k-points) on 16 vCPUs (AMD EPYC).", "Together these used 9.6 vCPU-hours."]}}